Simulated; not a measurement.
{"series": "β-Hydride elimination from X in SiF3X, in the gas", "what_changes": "the ligand X", "about": "These values are gathered from the members' own records, and the series may have further members that aren't given here. A pair of members is compared in the methods that have both. The methods disagree on it if two put it in opposite orders, each by more than any stated margin, and it's otherwise too close to tell if one is within that margin. Signs are counted likewise. A percentage is null where the mean size is within the margin. Agreement between methods doesn't show that they're right.", "quantities": [{"quantity": "the reaction's enthalpy at 298 K, in kJ/mol", "methods_and_checks": ["Single points, in Gaussian bases, on PBE0-D3(BJ) structures, with shared vibrational and spin–orbit terms. CCSD(T) is in a triple-zeta basis, with MP2's correction to quadruple zeta. A member may never have been made. The check that follows covers only the members that are marked as within it. On 16 measured enthalpies of reductive elimination (of H2, CH4, SiH4 or a halogen, mostly from groups 13 and 14), ωB97M-V is off by a mean of 11 kJ/mol (3.7%), and passes the marks that were set beforehand."], "members": [{"member": "SiEtF3 (X = Et)", "ωB97M-V": 145.6, "PBE0-D3(BJ)": 158.8, "r²SCAN-D4": 151.5, "ωB97M(2)": 143.8, "CCSD(T)": 136.6}, {"member": "Si(nPr)F3 (X = nPr, propyl)", "ωB97M-V": 134.5, "PBE0-D3(BJ)": 145.2, "r²SCAN-D4": 137.6, "ωB97M(2)": 133.1, "CCSD(T)": 127.2}, {"member": "Si(iPr)F3 (X = iPr, isopropyl)", "ωB97M-V": 130.0, "PBE0-D3(BJ)": 140.0, "r²SCAN-D4": 132.7, "ωB97M(2)": 128.3, "CCSD(T)": 122.4}, {"member": "Si(nBu)F3 (X = nBu, butyl)", "ωB97M-V": 137.0, "PBE0-D3(BJ)": 147.6, "r²SCAN-D4": 139.9, "ωB97M(2)": 135.7, "CCSD(T)": 129.8}, {"member": "Si(iBu)F3 (X = iBu, isobutyl)", "ωB97M-V": 125.6, "PBE0-D3(BJ)": 133.5, "r²SCAN-D4": 126.2, "ωB97M(2)": 123.9, "CCSD(T)": 118.9}, {"member": "Si(tBu)F3 (X = tBu, tert-butyl)", "ωB97M-V": 120.0, "PBE0-D3(BJ)": 126.8, "r²SCAN-D4": 120.2, "ωB97M(2)": 118.4, "CCSD(T)": 113.2}, {"member": "Si(vinyl)F3 (X = vinyl, vinyl)", "ωB97M-V": 190.4, "PBE0-D3(BJ)": 209.5, "r²SCAN-D4": 201.8, "ωB97M(2)": 183.9, "CCSD(T)": 180.9}, {"member": "SiF3(NHMe) (X = NHMe, methylamido)", "ωB97M-V": 184.3, "PBE0-D3(BJ)": 194.7, "r²SCAN-D4": 190.0, "ωB97M(2)": 181.4, "CCSD(T)": 177.4}, {"member": "SiF3(NHEt) (X = NHEt, ethylamido)", "ωB97M-V": 165.7, "PBE0-D3(BJ)": 173.7, "r²SCAN-D4": 168.0, "ωB97M(2)": 163.2, "CCSD(T)": 161.3}, {"member": "SiF3(NHiPr) (X = NHiPr, isopropylamido)", "ωB97M-V": 156.9, "PBE0-D3(BJ)": 162.6, "r²SCAN-D4": 156.9, "ωB97M(2)": 154.8, "CCSD(T)": 153.8}, {"member": "SiF3(NMe2) (X = NMe2, dimethylamido)", "ωB97M-V": 170.6, "PBE0-D3(BJ)": 178.3, "r²SCAN-D4": 172.7, "ωB97M(2)": 167.7, "CCSD(T)": 164.2}, {"member": "SiF3(NEtMe) (X = NEtMe, ethylmethylamido)", "ωB97M-V": 150.9, "PBE0-D3(BJ)": 156.0, "r²SCAN-D4": 149.5, "ωB97M(2)": 148.0, "CCSD(T)": 146.4}, {"member": "SiF3(NEt2) (X = NEt2, diethylamido)", "ωB97M-V": 150.0, "PBE0-D3(BJ)": 155.2, "r²SCAN-D4": 148.4, "ωB97M(2)": 146.5, "CCSD(T)": 145.3}, {"member": "SiF3(NiPr2) (X = NiPr2, diisopropylamido)", "ωB97M-V": 146.4, "PBE0-D3(BJ)": 148.2, "r²SCAN-D4": 142.0, "ωB97M(2)": 141.6, "CCSD(T)": 140.6}, {"member": "SiF3(OMe) (X = OMe, methoxo)", "ωB97M-V": 199.4, "PBE0-D3(BJ)": 204.8, "r²SCAN-D4": 206.4, "ωB97M(2)": 195.2, "CCSD(T)": 197.8}, {"member": "SiF3(OEt) (X = OEt, ethoxo)", "ωB97M-V": 176.9, "PBE0-D3(BJ)": 179.6, "r²SCAN-D4": 179.9, "ωB97M(2)": 174.0, "CCSD(T)": 178.4}, {"member": "SiF3(OiPr) (X = OiPr, isopropoxo)", "ωB97M-V": 164.4, "PBE0-D3(BJ)": 165.2, "r²SCAN-D4": 165.2, "ωB97M(2)": 162.2, "CCSD(T)": 167.6}, {"member": "SiF3(O2CH) (X = O2CH, formato)", "ωB97M-V": 65.9, "PBE0-D3(BJ)": 62.3, "r²SCAN-D4": 61.0, "ωB97M(2)": 57.6, "CCSD(T)": 64.8}], "agreement": {"margin": 4.0, "all methods": {"on_each_member's_sign": {"agree": 18, "disagree": 0}, "on_each_pair's_order": {"agree": 134, "disagree": 2, "too_close_to_tell": 17}}, "PBE0-D3(BJ) against ωB97M-V": {"on_each_member's_sign": {"agree": 18, "disagree": 0}, "on_each_pair's_order": {"agree": 140, "disagree": 1, "too_close_to_tell": 12}, "mean_difference": 7.08, "mean_absolute_difference_as_percent_of_the_mean_size": 5.0, "mean_absolute_difference_in_changes_between_members_as_percent_of_their_mean_size": 16.7}, "r²SCAN-D4 against ωB97M-V": {"on_each_member's_sign": {"agree": 18, "disagree": 0}, "on_each_pair's_order": {"agree": 145, "disagree": 0, "too_close_to_tell": 8}, "mean_difference": 1.97, "mean_absolute_difference_as_percent_of_the_mean_size": 2.2, "mean_absolute_difference_in_changes_between_members_as_percent_of_their_mean_size": 13.1}, "ωB97M(2) against ωB97M-V": {"on_each_member's_sign": {"agree": 18, "disagree": 0}, "on_each_pair's_order": {"agree": 146, "disagree": 0, "too_close_to_tell": 7}, "mean_difference": -3.07, "mean_absolute_difference_as_percent_of_the_mean_size": 2.0, "mean_absolute_difference_in_changes_between_members_as_percent_of_their_mean_size": 5.6}, "CCSD(T) against ωB97M-V": {"on_each_member's_sign": {"agree": 18, "disagree": 0}, "on_each_pair's_order": {"agree": 142, "disagree": 0, "too_close_to_tell": 11}, "mean_difference": -4.88, "mean_absolute_difference_as_percent_of_the_mean_size": 3.6, "mean_absolute_difference_in_changes_between_members_as_percent_of_their_mean_size": 11.3}}}, {"quantity": "the saddle point's enthalpy over the separate reactants at 298 K, in kJ/mol", "methods_and_checks": ["Single points, in Gaussian bases, on PBE0-D3(BJ) structures, with shared vibrational and spin–orbit terms. CCSD(T) is in a triple-zeta basis, with MP2's correction to quadruple zeta. A member may never have been made. The check that follows covers only the members that are marked as within it. A check on 9 measured activation energies (of β-hydride elimination from alkyls of B, Al and Ga, and of the decay of SiH4, Si2H6 and GeH4) missed its marks, as only 5 gave a saddle in PBE0. With ωB97M-V added for such saddles, 9 of the same cases give one, and ωB97M-V is off by a mean of 10 kJ/mol (6.3%), and most on Si2H6, whose saddle lies under its products. Its changes between like molecules are 83% off, and too few are clear for a verdict."], "members": [{"member": "SiEtF3 (X = Et)", "ωB97M-V": 355.7, "PBE0-D3(BJ)": 349.3, "r²SCAN-D4": 339.1, "ωB97M(2)": 364.3, "CCSD(T)": 366.2}, {"member": "Si(nPr)F3 (X = nPr, propyl)", "ωB97M-V": 325.9, "PBE0-D3(BJ)": 320.2, "r²SCAN-D4": 309.2, "ωB97M(2)": 334.7, "CCSD(T)": 339.3}, {"member": "Si(iPr)F3 (X = iPr, isopropyl)", "ωB97M-V": 346.8, "PBE0-D3(BJ)": 338.3, "r²SCAN-D4": 328.1, "ωB97M(2)": 355.6, "CCSD(T)": 357.9}, {"member": "Si(nBu)F3 (X = nBu, butyl)", "ωB97M-V": 324.0, "PBE0-D3(BJ)": 318.7, "r²SCAN-D4": 308.1, "ωB97M(2)": 333.1, "CCSD(T)": 337.7}, {"member": "Si(iBu)F3 (X = iBu, isobutyl)", "ωB97M-V": 298.1, "PBE0-D3(BJ)": 292.4, "r²SCAN-D4": 281.0, "ωB97M(2)": 306.8, "CCSD(T)": 313.7}, {"member": "Si(tBu)F3 (X = tBu, tert-butyl)", "ωB97M-V": 342.8, "PBE0-D3(BJ)": 332.3, "r²SCAN-D4": 322.6, "ωB97M(2)": 351.7, "CCSD(T)": 354.2}, {"member": "Si(vinyl)F3 (X = vinyl, vinyl)", "ωB97M-V": 374.9, "PBE0-D3(BJ)": 373.6, "r²SCAN-D4": 364.8, "ωB97M(2)": 383.3, "CCSD(T)": 387.7}, {"member": "SiF3(NHMe) (X = NHMe, methylamido)", "ωB97M-V": 338.5, "PBE0-D3(BJ)": 334.2, "r²SCAN-D4": 325.5, "ωB97M(2)": 344.7, "CCSD(T)": 348.7}, {"member": "SiF3(NHEt) (X = NHEt, ethylamido)", "ωB97M-V": 301.8, "PBE0-D3(BJ)": 295.3, "r²SCAN-D4": 286.0, "ωB97M(2)": 308.9, "CCSD(T)": 315.3}, {"member": "SiF3(NHiPr) (X = NHiPr, isopropylamido)", "ωB97M-V": 283.9, "PBE0-D3(BJ)": 278.5, "r²SCAN-D4": 268.3, "ωB97M(2)": 291.3, "CCSD(T)": 299.3}, {"member": "SiF3(NMe2) (X = NMe2, dimethylamido)", "ωB97M-V": 326.1, "PBE0-D3(BJ)": 320.3, "r²SCAN-D4": 311.2, "ωB97M(2)": 332.0, "CCSD(T)": 335.3}, {"member": "SiF3(NEtMe) (X = NEtMe, ethylmethylamido)", "ωB97M-V": 291.8, "PBE0-D3(BJ)": 285.0, "r²SCAN-D4": 274.2, "ωB97M(2)": 298.5, "CCSD(T)": 304.3}, {"member": "SiF3(NEt2) (X = NEt2, diethylamido)", "ωB97M-V": 292.7, "PBE0-D3(BJ)": 285.1, "r²SCAN-D4": 275.4, "ωB97M(2)": 299.0, "CCSD(T)": 304.7}, {"member": "SiF3(NiPr2) (X = NiPr2, diisopropylamido)", "ωB97M-V": 272.8, "PBE0-D3(BJ)": 266.0, "r²SCAN-D4": 255.1, "ωB97M(2)": 278.2, "CCSD(T)": 285.2}, {"member": "SiF3(OMe) (X = OMe, methoxo)", "ωB97M-V": 334.0, "PBE0-D3(BJ)": 326.4, "r²SCAN-D4": 319.9, "ωB97M(2)": 339.5, "CCSD(T)": 345.9}, {"member": "SiF3(OEt) (X = OEt, ethoxo)", "ωB97M-V": 303.5, "PBE0-D3(BJ)": 295.5, "r²SCAN-D4": 288.2, "ωB97M(2)": 310.1, "CCSD(T)": 318.1}, {"member": "SiF3(OiPr) (X = OiPr, isopropoxo)", "ωB97M-V": 281.6, "PBE0-D3(BJ)": 273.7, "r²SCAN-D4": 266.2, "ωB97M(2)": 288.8, "CCSD(T)": 297.8}, {"member": "SiF3(O2CH) (X = O2CH, formato)", "ωB97M-V": 232.6, "PBE0-D3(BJ)": 218.5, "r²SCAN-D4": 210.5, "ωB97M(2)": 234.6, "CCSD(T)": 243.0}], "agreement": {"margin": 4.0, "all methods": {"on_each_member's_sign": {"agree": 18, "disagree": 0}, "on_each_pair's_order": {"agree": 140, "disagree": 0, "too_close_to_tell": 13}}, "PBE0-D3(BJ) against ωB97M-V": {"on_each_member's_sign": {"agree": 18, "disagree": 0}, "on_each_pair's_order": {"agree": 143, "disagree": 0, "too_close_to_tell": 10}, "mean_difference": -6.9, "mean_absolute_difference_as_percent_of_the_mean_size": 2.2, "mean_absolute_difference_in_changes_between_members_as_percent_of_their_mean_size": 7.0}, "r²SCAN-D4 against ωB97M-V": {"on_each_member's_sign": {"agree": 18, "disagree": 0}, "on_each_pair's_order": {"agree": 142, "disagree": 0, "too_close_to_tell": 11}, "mean_difference": -16.3, "mean_absolute_difference_as_percent_of_the_mean_size": 5.2, "mean_absolute_difference_in_changes_between_members_as_percent_of_their_mean_size": 7.3}, "ωB97M(2) against ωB97M-V": {"on_each_member's_sign": {"agree": 18, "disagree": 0}, "on_each_pair's_order": {"agree": 144, "disagree": 0, "too_close_to_tell": 9}, "mean_difference": 7.09, "mean_absolute_difference_as_percent_of_the_mean_size": 2.3, "mean_absolute_difference_in_changes_between_members_as_percent_of_their_mean_size": 4.9}, "CCSD(T) against ωB97M-V": {"on_each_member's_sign": {"agree": 18, "disagree": 0}, "on_each_pair's_order": {"agree": 144, "disagree": 0, "too_close_to_tell": 9}, "mean_difference": 12.6, "mean_absolute_difference_as_percent_of_the_mean_size": 4.0, "mean_absolute_difference_in_changes_between_members_as_percent_of_their_mean_size": 5.9}}}]}